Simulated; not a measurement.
{"formula": "HfO2", "space_group": "Pca2_1", "property": "a dopant's or impurity's charge states, levels and formation energy", "of": {"defect": "interstitial Cu"}, "series": ["Guests between the atoms in HfO2 (Pca2_1)", "Cu between the atoms in different crystals"], "results": {"r²SCAN": {"method": {"name": "r²SCAN supercell at one k-point, searched from several starting structures in PBEsol, corrected for its size, and set against HSE06's band edges, with the energies of the states that are stable or nearly so from a larger supercell of 192 atoms", "program": "VASP 6.6.1 for the supercells and the alignment of the band edges, and our DFT code for the host's permittivities, gap in HSE06 and competing phases, with our own scripts for the search, the relaxations and the size correction", "known_error": "As it's run here, against 10 measured levels of interstitials (all in Si or Ge), this method was 0.08 eV off on average, or 7% of the gap (18% at worst), where guessing mid-gap is 27% off. Any that it didn't find in the gap (2) count as at its edge. That passed our mark. The tests of the method as it's run here weren't blind: the calculation, and our rules for which values count, were refined after results on those cases had been seen, though nothing was fitted to them. Formation energies were checked only for 8 interstitial 3d metals in Si, and were 0.43 eV (16%) from measured ones on average, and mostly too low.", "formation_energies": "They are VASP's, all raised by 0.04 eV, which is our DFT code's difference from it on single points at a charge of +1, each with its own elements. That is because VASP's PAW files here are lighter. At a charge of +3 the shifted energy still lies about 0.13 eV above our DFT code's."}, "values": {"host_band_gap_in_HSE06_eV": 6.08, "stable_charges": [3, 2, 1, -1], "further_charges_may_be_stable": true, "transition_levels": [{"charges": "+3/+2", "above_valence_band_eV": 0.66, "below_conduction_band_eV": 5.42}, {"charges": "+2/+1", "above_valence_band_eV": 1.99, "below_conduction_band_eV": 4.1}, {"charges": "+1/-1", "above_valence_band_eV": 4.62, "below_conduction_band_eV": 1.47}], "formation_energy_with_fermi_level_at_valence_band_top_eV": {"+3": -2.03, "+2": -1.37, "+1": 0.62, "0": 5.54, "-1": 9.85}, "formation_energy_with_fermi_level_in_mid_gap_eV": 3.66, "growth_for_these_energies": {"favours_the_defect": "most", "chemical_potentials_from_elements_at_0_K_eV": {"Cu": 0.0}, "in_equilibrium_with": ["elemental Cu"]}, "unpaired_electrons": {"+3": 0, "+2": 1, "+1": 0, "-1": 0}, "capture_of_a_carrier": {"charge_before": 2, "captures": "electron", "zero_phonon_line_eV": 4.1, "relaxation_energy_eV": 1.17, "mean_phonon_energy_meV": 65, "huang_rhys_factor": 18.0, "classical_barrier_to_nonradiative_capture_eV": 1.83, "emission_peak_if_radiative_eV": 2.93, "emission_width_at_300_K_eV": 0.7}}, "bader_charges": {"method": "Bader's partition of r²SCAN's density in our DFT code, on VASP's structures and spins, in units of e. They are usually much smaller than formal charges.", "by_the_cell's_charge": {"+3": {"guest": 1.18, "nearest_neighbours": [{"element": "O", "count": 5, "mean_charge": -1.24, "in_the_perfect_crystal": -1.37}]}, "+2": {"guest": 1.03, "nearest_neighbours": [{"element": "O", "count": 5, "mean_charge": -1.32, "in_the_perfect_crystal": -1.37}]}, "+1": {"guest": 0.66, "nearest_neighbours": [{"element": "O", "count": 5, "mean_charge": -1.35, "in_the_perfect_crystal": -1.37}]}, "−1": {"guest": -0.09, "nearest_neighbours": [{"element": "Hf", "count": 1, "mean_charge": 2.6, "in_the_perfect_crystal": 2.74}, {"element": "O", "count": 4, "mean_charge": -1.36, "in_the_perfect_crystal": -1.37}]}, "−3": {"guest": -0.08, "nearest_neighbours": [{"element": "O", "count": 4, "mean_charge": -1.36, "in_the_perfect_crystal": -1.37}]}}}, "second_code": {"method": "Our DFT code repeated the stable states in r²SCAN as single points on VASP's structures and spins, with its own PAW files and its own energies of the elements. It then searched each for a lower electronic state, with the spin free and the atoms held. The structures, the band edges, any change in a larger supercell and any hydrogen-like estimate are taken from the first calculation, so those aren't checked.", "levels_above_valence_band": {"(+3/+2)": {"VASP_eV": 0.66, "dft_eV": 0.72, "difference_as_percent_of_the_gap": 1.0}, "(+2/+1)": {"VASP_eV": 1.99, "dft_eV": 2.05, "difference_as_percent_of_the_gap": 1.1}, "(+1/−1)": {"VASP_eV": 4.62, "dft_eV": 4.63, "difference_as_percent_of_the_gap": 0.2}}, "formation_energy_from_the_elements_in_mid_gap": {"VASP_eV": 3.62, "dft_eV": 3.66, "difference_as_percent": 1.0}, "search_by_charge": {"+3": "It found no state more than 0.05 eV lower.", "+2": "It found no state more than 0.05 eV lower.", "+1": "It found no state more than 0.05 eV lower.", "−1": "It found no state more than 0.05 eV lower.", "−3": "It found no state more than 0.05 eV lower."}}, "g0w0": {"method": "Our DFT code ran G₀W₀ from r²SCAN, without spin–orbit coupling, on the host's own cell, with a k-mesh of 3×3×3, and on the defect's closed shells, with the supercell's 96 sites and one k-point. A closed shell's quasiparticle gives the level with the atoms held, and our own code corrects that for the cell's size, taking its charge as a point. VASP's energy of the relaxation that follows is added where an electron leaves, and subtracted where one arrives. A level that takes several electrons at once is the mean of its steps. These levels weren't converged in the cell's size or checked against measurements, and a d or f level can depend strongly on the functional from which G₀W₀ starts.", "host's_gap_eV": 6.45, "levels": {"(+3/+2)": {"r²SCAN's_level_as_percent_of_HSE06's_gap": 11, "G₀W₀'s_level_above_its_valence_band_eV": 0.57, "as_percent_of_its_gap": 9, "steps": [{"from_charge": 3, "to_charge": 2, "G₀W₀'s_level_with_the_atoms_held_eV": 1.58, "r²SCAN's_relaxation_energy_eV": 0.93, "change_in_a_larger_supercell_eV": -0.08}]}, "(+2/+1)": {"r²SCAN's_level_as_percent_of_HSE06's_gap": 33, "G₀W₀'s_level_above_its_valence_band_eV": 2.17, "as_percent_of_its_gap": 34, "steps": [{"from_charge": 1, "to_charge": 2, "G₀W₀'s_level_with_the_atoms_held_eV": 1.16, "r²SCAN's_relaxation_energy_eV": 1.07, "change_in_a_larger_supercell_eV": -0.05}]}, "(+1/−1)": {"r²SCAN's_level_as_percent_of_HSE06's_gap": 76, "G₀W₀'s_level_above_its_valence_band_eV": 4.92, "as_percent_of_its_gap": 76, "steps": [{"from_charge": 1, "to_charge": 0, "G₀W₀'s_level_with_the_atoms_held_eV": 6.14, "r²SCAN's_relaxation_energy_eV": 0.77, "change_in_a_larger_supercell_eV": -0.01}, {"from_charge": -1, "to_charge": 0, "G₀W₀'s_level_with_the_atoms_held_eV": 3.3, "r²SCAN's_relaxation_energy_eV": 1.19}]}}}}, "HSE06": {"method": {"name": "HSE06 supercell at one k-point, with the atoms relaxed from where r²SCAN left them after a search in PBEsol, and corrected for its size, with r²SCAN's changes of energy in a larger supercell of 192 atoms", "program": "Our DFT code, after the semilocal runs in VASP 6.6.1, with our own scripts for the search, the relaxations and the size correction", "known_error": "As it's run here, against 9 measured levels of interstitials (all in Si or Ge), this method was 0.13 eV off on average, or 12% of the gap (28% at worst), where guessing mid-gap is 26% off. Any that it didn't find in the gap (2) count as at its edge. That missed our pass mark, since it lacked over a fifth of the levels. It gave no value for 1 more. The tests of the method as it's run here weren't blind: the calculation, and our rules for which values count, were refined after results on those cases had been seen, though nothing was fitted to them."}, "values": {"host_band_gap_eV": 6.09, "stable_charges": [3, 2, 1, -1], "further_charges_may_be_stable": true, "transition_levels": [{"charges": "+3/+2", "above_valence_band_eV": 0.31, "below_conduction_band_eV": 5.78}, {"charges": "+2/+1", "above_valence_band_eV": 2.07, "below_conduction_band_eV": 4.02}, {"charges": "+1/-1", "above_valence_band_eV": 4.78, "below_conduction_band_eV": 1.32}], "capture_of_a_carrier": {"charge_before": 2, "captures": "electron", "zero_phonon_line_eV": 4.02, "relaxation_energy_eV": 1.29, "mean_phonon_energy_meV": 68, "huang_rhys_factor": 19.1, "classical_barrier_to_nonradiative_capture_eV": 1.44, "emission_peak_if_radiative_eV": 2.73, "emission_width_at_300_K_eV": 0.75}}}, "DD-RSH-CAM": {"method": {"name": "DD-RSH-CAM supercell at one k-point, with the atoms relaxed from where r²SCAN left them after a search in PBEsol, and corrected for its size, with r²SCAN's changes of energy in a larger supercell of 192 atoms", "program": "Our DFT code, after the semilocal runs in VASP 6.6.1, with our own scripts for the search, the relaxations and the size correction", "known_error": "As it's run here, against 9 measured levels of interstitials (all in Si or Ge), this method was 0.23 eV off on average, or 20% of the gap (54% at worst), and mostly too high, where guessing mid-gap is 26% off. Any that it didn't find in the gap (2) count as at its edge. That missed our pass mark, since it lacked over a fifth of the levels. It gave no value for 1 more. The tests of the method as it's run here weren't blind: the calculation, and our rules for which values count, were refined after results on those cases had been seen, though nothing was fitted to them."}, "values": {"host_band_gap_eV": 7.12, "stable_charges": [3, 2, 1, -1], "further_charges_may_be_stable": true, "transition_levels": [{"charges": "+3/+2", "above_valence_band_eV": 0.2, "below_conduction_band_eV": 6.93}, {"charges": "+2/+1", "above_valence_band_eV": 3.45, "below_conduction_band_eV": 3.67}, {"charges": "+1/-1", "above_valence_band_eV": 5.57, "below_conduction_band_eV": 1.56}], "capture_of_a_carrier": {"charge_before": 2, "captures": "electron", "zero_phonon_line_eV": 3.67, "relaxation_energy_eV": 1.36, "mean_phonon_energy_meV": 69, "huang_rhys_factor": 19.8, "classical_barrier_to_nonradiative_capture_eV": 0.98, "emission_peak_if_radiative_eV": 2.31, "emission_width_at_300_K_eV": 0.77}}}}, "agreement": "The functionals r²SCAN, HSE06 and DD-RSH-CAM agree that this defect can turn positive (a donor level) or negative (an acceptor level), and that it is stable at a charge of +3, +2, +1 and −1. A level counts here however deep it is, and needn't dope the crystal. Further charges may be stable in each. Of the levels that can be compared, (+2/+1) differs most: r²SCAN, HSE06 and DD-RSH-CAM put it 33%, 34% and 48% of the way up their gaps, and differ by 15% of the gap. These results aren't independent: the hybrids start from r²SCAN's structures and spins, or from each other's, and try no other charge, and r²SCAN takes HSE06's band edges.", "formation_energy_from_the_elements_in_mid_gap": {"about": "The guest comes from its element at 0 K, and any atom that it replaces returns to its own, so no compound limits their chemical potentials. The Fermi level is in the middle of HSE06's gap, and each method has its own lowest charge there. The elements have r²SCAN's structures and magnetic orders in each method, but for weak moments and moves worth under 0.05 eV, and any change that r²SCAN found in a larger supercell is added in each. Unless it's noted otherwise, the r²SCAN and rev-vdW-DF2 values are VASP's, shifted by our DFT code's difference from it on single points in r²SCAN. The HSE06 value comes from the same code and supercells as its levels, with no dispersion forces. The rev-vdW-DF2 value comes from single points in VASP on r²SCAN's structures and spins, at each charge within 0.5 eV of the lowest in r²SCAN. HSE06's and rev-vdW-DF2's formation energies haven't been checked against measurements.", "r²SCAN": {"program": "VASP, shifted towards our DFT code", "charge": 1, "energy_eV": 3.66}, "HSE06": {"program": "our DFT code", "charge": 1, "energy_eV": 3.57, "by_charge_with_fermi_level_at_valence_band_top_eV": {"+3": -1.86, "+2": -1.55, "+1": 0.52, "−1": 10.08}}, "rev-vdW-DF2": {"program": "VASP, shifted towards our DFT code", "charge": 1, "energy_eV": 3.66}, "agreement": {"on_the_sign": "they agree", "spread_eV": 0.09, "spread_as_percent_of_the_mean_size": 2}}, "explaining_quantities": {"about": "These are for the first supercell, and the charges that came out stable, except those whose energy is only an estimate. Each functional relaxes from the last one's structure, and stops once it's predicted to gain under 8 meV more (16 in r²SCAN, after its first step), so distances may be a few hundredths of an Å off its own minimum, or still the last one's. One k-point can split bonds that should be equal, by as much as 6% for a soft centre in a narrow gap, and so a splitting of that size doesn't show a real distortion. A guest's move off its site may be false too. Orbitals are Kohn–Sham ones at the supercell's one k-point, which misses the band edges, and count from that functional's own valence-band top with no correction for the cell's charge, so they aren't transition levels. The nearest atoms needn't all be bonded.", "host_band_edges_on_r²SCAN's_structure_with_the_mean_potentials_aligned": {"r²SCAN": {"valence_band_top_eV": 0.0, "conduction_band_bottom_eV": 4.9}, "HSE06": {"valence_band_top_eV": -0.73, "conduction_band_bottom_eV": 5.36}}, "host_static_permittivity_in_r²SCAN_principal_values": [19.2, 22.0, 23.7], "r²SCAN": {"moments_and_shares": "within VASP's atomic spheres", "by_charge": {"+3": {"nearest_atoms_Å": {"O": [1.81, 1.82, 1.84, 1.87, 2.18]}, "largest_move_of_a_host_atom_Å": 0.34, "the_cell's_moment_μB": 0, "highest_filled_orbital": {"eV": -0.13, "percent_on_the_guest": 1}, "lowest_empty_orbital": {"eV": 0.67, "percent_on_the_guest": 43}}, "+2": {"nearest_atoms_Å": {"O": [1.85, 1.88, 1.96, 1.98, 2.17]}, "largest_move_of_a_host_atom_Å": 0.28, "the_cell's_moment_μB": 1, "moment_on_the_guest_μB": 0.55, "highest_filled_orbital": {"eV": 0.18, "percent_on_the_guest": 35}, "lowest_empty_orbital": {"eV": 1.67, "percent_on_the_guest": 59}}, "+1": {"no_atom_moved_in_this_functional": true, "nearest_atoms_Å": {"O": [1.88, 1.95, 2.11, 2.14, 2.18]}, "largest_move_of_a_host_atom_Å": 0.21, "the_cell's_moment_μB": 0, "highest_filled_orbital": {"eV": 1.41, "percent_on_the_guest": 67}, "lowest_empty_orbital": {"eV": 4.77, "percent_on_the_guest": 9}}, "-1": {"nearest_atoms_Å": {"O": [2.01, 2.06, 2.09, 2.38], "Hf": [2.44]}, "largest_move_of_a_host_atom_Å": 0.8, "the_cell's_moment_μB": 0, "highest_filled_orbital": {"eV": 2.79, "percent_on_the_guest": 27}, "lowest_empty_orbital": {"eV": 4.78, "percent_on_the_guest": 8}}, "-3": {"is_settled": false, "nearest_atoms_Å": {"O": [2.0, 2.0, 2.14, 2.31], "Hf": [2.48]}, "largest_move_of_a_host_atom_Å": 0.84, "the_cell's_moment_μB": 0, "highest_filled_orbital": {"eV": 3.32, "percent_on_the_guest": 1}, "lowest_empty_orbital": {"eV": 4.83, "percent_on_the_guest": 2}}}}, "HSE06": {"moments_and_shares": "Hirshfeld's and Voronoi's, in our DFT code", "by_charge": {"+3": {"nearest_atoms_Å": {"O": [1.78, 1.78, 1.81, 1.84, 2.19]}, "largest_move_of_a_host_atom_Å": 0.34, "the_cell's_moment_μB": 0, "highest_filled_orbital": {"eV": -0.14, "percent_on_the_guest": 0}, "lowest_empty_orbital": {"eV": 2.07, "percent_on_the_guest": 42}}, "+2": {"nearest_atoms_Å": {"O": [1.84, 1.87, 1.95, 1.97, 2.17]}, "largest_move_of_a_host_atom_Å": 0.29, "the_cell's_moment_μB": 1, "moment_on_the_guest_μB": 0.65, "highest_filled_orbital": {"eV": -0.06, "percent_on_the_guest": 13}, "lowest_empty_orbital": {"eV": 3.53, "percent_on_the_guest": 60}}, "+1": {"nearest_atoms_Å": {"O": [1.88, 1.95, 2.11, 2.14, 2.17]}, "largest_move_of_a_host_atom_Å": 0.22, "the_cell's_moment_μB": 0, "highest_filled_orbital": {"eV": 1.19, "percent_on_the_guest": 54}, "lowest_empty_orbital": {"eV": 5.97, "percent_on_the_guest": 8}}, "-1": {"nearest_atoms_Å": {"O": [2.01, 2.07, 2.09, 2.36], "Hf": [2.45]}, "largest_move_of_a_host_atom_Å": 0.8, "the_cell's_moment_μB": 0, "highest_filled_orbital": {"eV": 3.38, "percent_on_the_guest": 28}, "lowest_empty_orbital": {"eV": 5.96, "percent_on_the_guest": 8}}, "-3": {"is_settled": false, "nearest_atoms_Å": {"O": [2.0, 2.0, 2.13, 2.31], "Hf": [2.49]}, "largest_move_of_a_host_atom_Å": 0.84, "the_cell's_moment_μB": 0, "highest_filled_orbital": {"eV": 3.85, "percent_on_the_guest": 1}, "lowest_empty_orbital": {"eV": 6.01, "percent_on_the_guest": 2}}}}, "DD-RSH-CAM": {"moments_and_shares": "Hirshfeld's and Voronoi's, in our DFT code", "by_charge": {"+3": {"nearest_atoms_Å": {"O": [1.77, 1.77, 1.79, 1.82, 2.2]}, "largest_move_of_a_host_atom_Å": 0.35, "the_cell's_moment_μB": 0, "highest_filled_orbital": {"eV": -0.15, "percent_on_the_guest": 0}, "lowest_empty_orbital": {"eV": 3.61, "percent_on_the_guest": 47}}, "+2": {"nearest_atoms_Å": {"O": [1.85, 1.88, 1.95, 1.97, 2.16]}, "largest_move_of_a_host_atom_Å": 0.3, "the_cell's_moment_μB": 1, "moment_on_the_guest_μB": 0.8, "highest_filled_orbital": {"eV": -0.15, "percent_on_the_guest": 1}, "lowest_empty_orbital": {"eV": 6.54, "percent_on_the_guest": 51}}, "+1": {"nearest_atoms_Å": {"O": [1.89, 1.97, 2.1, 2.15, 2.16]}, "largest_move_of_a_host_atom_Å": 0.22, "the_cell's_moment_μB": 0, "highest_filled_orbital": {"eV": 0.85, "percent_on_the_guest": 44}, "lowest_empty_orbital": {"eV": 7.03, "percent_on_the_guest": 6}}, "-1": {"nearest_atoms_Å": {"O": [2.01, 2.08, 2.09, 2.33], "Hf": [2.46]}, "largest_move_of_a_host_atom_Å": 0.78, "the_cell's_moment_μB": 0, "highest_filled_orbital": {"eV": 3.86, "percent_on_the_guest": 27}, "lowest_empty_orbital": {"eV": 6.99, "percent_on_the_guest": 7}}, "-3": {"is_settled": false, "nearest_atoms_Å": {"O": [2.0, 2.01, 2.13, 2.3], "Hf": [2.5]}, "largest_move_of_a_host_atom_Å": 0.81, "the_cell's_moment_μB": 0, "highest_filled_orbital": {"eV": 4.22, "percent_on_the_guest": 1}, "lowest_empty_orbital": {"eV": 7.03, "percent_on_the_guest": 1}}}}}, "structure": {"host": {"relaxed_in": "r²SCAN", "relaxed_by": "our DFT code", "cell": {"a": 5.246, "b": 5.03, "c": 5.059}, "sites": [["Hf", "4a", 0.0325, 0.2329, 0], ["O", "4a", 0.1329, 0.4299, 0.3604], ["O", "4a", 0.2322, 0.9611, 0.75]], "starting_structure": "a calculated one from the Materials Project"}, "defect_in_r²SCAN": {"supercell_vectors_Å": [[10.492, 0.0, 0.0], [5.246, -10.06, 0.0], [5.246, 0.0, -10.118]], "the_16_nearest_atoms_from_the_guest_by_charge_Å": {"+3": [["O", -1.29, 0.84, -0.97], ["O", 0.89, -1.2, 1.04], ["O", 0.5, -1.13, -1.37], ["O", 0.01, 1.26, 1.39], ["O", 1.38, 1.44, -0.88], ["Hf", 2.54, -0.21, -0.22], ["O", -1.76, -1.63, 1.08], ["Hf", -0.88, -0.32, 2.52], ["Hf", -0.42, 2.65, -0.27], ["Hf", -0.47, -2.75, -0.17], ["O", -2.02, -1.57, -1.47], ["Hf", -0.82, -0.29, -2.86], ["O", -2.53, 0.7, 1.63], ["Hf", -3.12, -0.3, -0.17], ["O", 2.81, 0.75, 1.59], ["O", 0.14, 1.39, -3.46]], "+2": [["O", 1.31, 0.84, -1.0], ["O", -0.93, -1.27, 1.03], ["O", -0.56, -1.21, -1.43], ["O", -0.07, 1.31, 1.48], ["O", -1.38, 1.41, -0.89], ["Hf", -2.51, -0.26, -0.21], ["O", 1.74, -1.64, 1.08], ["Hf", 0.84, -0.3, 2.5], ["Hf", 0.42, 2.61, -0.26], ["Hf", 0.43, -2.74, -0.18], ["O", 2.0, -1.6, -1.47], ["Hf", 0.79, -0.3, -2.84], ["O", 2.51, 0.7, 1.62], ["Hf", 3.08, -0.29, -0.19], ["O", -2.81, 0.73, 1.59], ["O", -0.15, 1.38, -3.47]], "+1": [["O", 1.31, 0.79, -1.08], ["O", -0.97, -1.38, 0.98], ["O", -0.15, 1.35, 1.61], ["O", -1.4, 1.33, -0.91], ["O", -0.71, -1.36, -1.55], ["Hf", -2.48, -0.37, -0.25], ["Hf", 0.37, 2.51, -0.26], ["Hf", 0.77, -0.35, 2.42], ["O", 1.72, -1.74, 1.06], ["Hf", 0.34, -2.75, -0.23], ["Hf", 0.71, -0.37, -2.84], ["O", 1.92, -1.68, -1.51], ["O", 2.46, 0.65, 1.58], ["Hf", 3.0, -0.35, -0.23], ["O", -2.84, 0.65, 1.55], ["O", -0.2, 1.31, -3.51]], "-1": [["O", -0.9, -1.33, -1.21], ["O", 1.3, 1.06, -1.19], ["O", -1.55, 1.28, -0.55], ["O", -1.23, -1.49, 1.39], ["Hf", 0.2, 2.42, 0.18], ["O", -0.38, 1.48, 2.1], ["Hf", 0.49, -0.36, 2.56], ["Hf", -2.6, -0.4, 0.16], ["Hf", 2.63, -0.34, 0.19], ["O", 1.7, -1.68, -1.2], ["Hf", 0.56, -0.36, -2.6], ["Hf", 0.15, -2.69, 0.15], ["O", 1.6, -1.93, 1.46], ["O", 2.29, 0.61, 2.02], ["O", -0.46, 1.27, -3.21], ["O", -3.02, 0.62, 1.95]], "-3, not settled": [["O", 1.37, 1.38, -0.47], ["O", 0.55, -1.37, -1.36], ["O", 1.03, -1.36, 1.3], ["O", -1.6, 1.17, -1.18], ["Hf", -0.43, 2.44, 0.17], ["Hf", -0.67, -0.26, 2.53], ["Hf", -0.35, -2.61, 0.11], ["O", 0.14, 1.59, 2.12], ["Hf", -0.77, -0.28, -2.6], ["Hf", 2.73, -0.16, 0.25], ["Hf", -2.75, -0.24, 0.16], ["O", -1.98, -1.59, -1.23], ["O", -1.79, -1.83, 1.41], ["O", -2.48, 0.71, 2.0], ["O", 0.26, 1.36, -3.15], ["O", 2.71, 0.67, 2.18]]}}}, "notes": {"on all the methods": ["Charges from +3 to −3 were calculated, in a supercell of 96 atoms whose images lie 10.5 Å apart. There, at one mean-value k-point, away from Γ, VASP relaxed 122 defect structures with PBEsol, and then, with r²SCAN, the best at each charge that the defect held. A relaxation stops, often at its first step in the second functional, once it is predicted to gain under 4 meV more in the first or 8 meV in the second (16 after its first step), and that gain is counted. One that runs out of steps may have up to 50 meV left. The size correction (after Kumagai and Oba) uses a static permittivity of 19 to 24 by axis. Of the structures in PBEsol, 76 began from random places, at charges of +3, +2, +1, 0, −1, −2 and −3. Where PBEsol left other forms near the best there, the lowest few were relaxed in r²SCAN too. Last, six in PBEsol began from the best structure of a nearby charge. That stage, with its finds carried to nearby charges, lowered the first supercell's own state by 0.26 eV at −3.", "Only its likeliest places and some random ones were calculated, so a lower one may have been missed.", "A guest that takes a host atom's site, and leaves that atom between the others, can count as this defect too, but the search often misses such forms. The values aren't compared with those of the two as separate defects, which may cost less.", "Only the nearest neighbours are listed, so longer bonds may be left out.", "Every value leaves out spin–orbit coupling, which in r²SCAN narrows the host's gap by 0.05 eV (1%).", "The host was relaxed with its symmetry kept. On a coarser k-mesh that both codes took, VASP's gap with the supercell's PAW files differs from our DFT code's in HSE06 by −0.092 eV (−1.5%), and in DD-RSH-CAM by −0.169 eV (−2.4%). The conduction-band bottom is set by our DFT code's gap, so depths below it from VASP's cells would change by as much against VASP's own.", "DD-RSH-CAM's share of exact exchange comes from the electronic permittivity in r²SCAN, and wasn't made self-consistent. Fitted to the screening in the random-phase approximation on r²SCAN's bands, its inverse range is 1.53 Å⁻¹.", "The search can still miss a lower structure. In 91 settled defects of a random sample, twelve further random starting structures at each charge that they held lowered the least energy at some Fermi level by over 0.1 eV in 11, in r²SCAN's first supercell. The median of those falls was 0.4 eV (17% of the gap), and the largest 1.9 eV. Counting unstable charges too, 27 of 424 states fell by over 0.1 eV. This record's values include no such further random structures.", "At a charge of −3, the stage with random starts replaced the search's earlier state, for a gain of under 0.5 eV. That earlier state didn't go on to any larger supercell or hybrid, where it could be the lower. ", "To scale any error here, 0.1 eV is 1.6% of this crystal's gap in HSE06. The tests and other runs of ours that the methods' notes cite mostly used earlier builds of the programs."], "on r²SCAN": ["Aligned by the mean electrostatic potential, HSE06's valence-band top lies 0.73 eV below r²SCAN's, and its conduction-band bottom 0.46 eV above r²SCAN's, whose gap is 4.90 eV with the supercell's settings. Unless it is said below, a deep level stays put while those edges move, so its depth changes by that edge's shift.", "With r²SCAN, VASP also relaxed the states that are stable or nearly so in a larger supercell, of 192 atoms whose images lie 14.3 Å apart, and corrected them likewise. That changed their energies by +0.13 eV at +3, +0.05 eV at +2, 0.00 eV at +1, −0.01 eV at 0, −0.01 eV at −1, −0.02 eV at −2 and +0.15 eV at −3. The results include those changes, while the structures and the relaxation that follows a capture are the first cell's. Any other charge takes the change of the nearest one that was repeated. Counting from the valence-band top, the first cell alone gave (+3/+2) at 0.74 eV; (+2/+1) at 2.04 eV; (+1/−1) at 4.62 eV; (−1/−3) at 5.40 eV. Not all of that is settled.", "The level (+1/−1) takes more than one electron at once (negative U), and there the charge 0 lies 0.31 eV higher.", "At a charge of +1, it has 5 O at 1.88 to 2.18 Å. At a charge of +2, with one unpaired electron and 54% of the atoms' spin on one Cu, it has 5 O at 1.85 to 2.17 Å. At a charge of +3, it has 5 O at 1.81 to 2.18 Å. At a charge of −1, it has 4 O at 2.01 to 2.38 Å and 1 Hf at 2.44 Å, and one O atom has moved 0.8 Å away from it. At a charge of −3, it has 4 O at 2.00 to 2.31 Å, and 2 O atoms have moved 0.7 to 0.8 Å off their sites.", "At a charge of +2 the defect can capture an electron from the conduction-band bottom, which frees 4.10 eV. The atoms then move, by 2.6 amu^½ Å in mass-weighted distance, and give 1.17 eV to phonons, so the emission peaks at 2.93 eV. Of that relaxation, 0.30 eV is the correction for the cell's size, mostly for the ions' polarisation beyond it. The motion and its forces are only those within the cell. By the forces that set off that motion, the phonons' mean energy is 65 meV, and so the Huang–Rhys factor is 18. That makes the band 0.65 eV wide at half its height in the cold, and 0.70 eV at 300 K. The two states' parabolas cross 1.8 eV up, which is the classical barrier to capture without light. Any error in HSE06's gap passes into these energies. Stiff modes rule the phonons' mean energy, so the Huang–Rhys factor is a lower bound. This isn't the light of a transition within Cu's own d or f shells, which wasn't calculated. The electron is taken from its band's edge, though by this method it first traps itself in this crystal, by 0.36 eV, which would lower the zero-phonon line by as much. In our tests of an earlier version of this method in GaN, emission peaks were 0.15 to 0.9 eV too low, or 4 to 26% of its gap.", "Where Cu has a partly filled d or f shell, its levels are less sure, since r²SCAN misplaces such a shell.", "A charge more negative than −1 would be unusual for this defect, and isn't counted. Its last electrons may be trapped on the host's atoms beside it. Whether a charge more negative than −1 is stable isn't known, since that turns on an energy that this method can't give.", "These numbers aren't settled, and are only for information. With the Fermi level at the valence-band top, the formation energy came out at 15.35 eV at a charge of −2 and 20.81 eV at −3. Counted from the valence-band top, the runs put the level (−1/−3) at 5.48 eV.", "With the Fermi level less than 0.68 eV above the valence-band top its energy is below zero, so it would form until it had pushed the Fermi level back.", "The level (+3/+2) lies inside r²SCAN's own valence band, and would leave the gap if it moved with that edge to HSE06's. By this method, the last hole at a charge of +3 is bound hardly more deeply, if at all, than one that traps itself in the perfect crystal, which gains 0.57 eV with its self-interaction avoided. So it may belong or pass to the host, and that charge may not be stable. HSE06 often makes so wide a gap too narrow, by a few tenths of an eV or, in the widest, by over 2 eV, so levels may lie further from one edge or both than is given, and one just inside the true gap may be missed. The edges' error also passes into the formation energies of charged states, and of those with a shallow or localised carrier.", "The chemical potentials rest on energies at 0 K in r²SCAN, by our DFT code, of the elements, the host and any competing phases, each relaxed within its symmetry and searched for lower magnetic states in small cells. Those phases were picked from lists of known and predicted crystals by earlier calculations and learned potentials' estimates, so one may have been missed. Unmeasured cells that seem to be only the host with a little of the guest weren't counted.", "No charge more positive than +3 was calculated, though it may reach one, so a level may be missing, and the formation energy too high."], "on HSE06": ["Our DFT code then relaxed the perfect cell and seven of the defect's structures in HSE06, on the same lattice. The perfect cell's atoms moved by up to 0.01 Å, which gained 0.01 eV, and the defect's structures were given the same moves beforehand. The valence-band top and the gap of 6.09 eV are HSE06's by our DFT code for the crystal's own cell, whose atoms were relaxed likewise, but on a k-mesh and with its symmetry kept. That widened the gap by 0.01 eV.", "The study in r²SCAN has these doubts. A charge more negative than −1 would be unusual for this defect, and isn't counted. Its last electrons may be trapped on the host's atoms beside it. Whether a charge more negative than −1 is stable isn't known, since that turns on an energy that this method can't give. The hybrid started only from its structures, so a level beside a charge of −3 isn't settled here either.", "At each structure's end our DFT code searched for a lower electronic state, with the net spin free. The atoms were held in that search, so it can miss a state that is lower only once they have moved. For the states that count it found none more than 0.03 eV lower.", "With r²SCAN, VASP also relaxed the states that are stable or nearly so in a larger supercell, of 192 atoms whose images lie 14.3 Å apart, and corrected them likewise. That changed their energies by +0.13 eV at +3, +0.05 eV at +2, 0.00 eV at +1, −0.01 eV at 0, −0.01 eV at −1, −0.02 eV at −2 and +0.15 eV at −3. HSE06 wasn't run in that cell, and its energies at those charges are given the same changes. Any other charge takes the change of the nearest one that was repeated.", "As the Fermi level rises through the gap, the defect's charge seems to go from +3 to +2, then +1, then −1, then −3. (+3/+2) lies 0.31 eV above the valence-band top and 5.78 eV below the conduction-band bottom. (+2/+1) lies 2.07 eV above the valence-band top and 4.02 eV below the conduction-band bottom. (+1/−1) lies 4.78 eV above the valence-band top and 1.32 eV below the conduction-band bottom. It takes more than one electron at once (negative U), and there the charge 0 lies 0.30 eV higher. (−1/−3) isn't settled, and came out 5.58 eV above the valence-band top and 0.51 eV below the conduction-band bottom. It takes more than one electron at once (negative U), and there the charge −2 lies 0.12 eV higher.", "Counting from the valence-band top, the study from r²SCAN's energies, in HSE06's gap of 6.08 eV on r²SCAN's structure, has (+3/+2) at 0.66 eV; (+2/+1) at 1.99 eV; (+1/−1) at 4.61 eV; (−1/−3) at 5.48 eV. Not all of that study's levels are settled.", "At a charge of +1, it has 5 O at 1.88 to 2.17 Å. At a charge of +2, with one unpaired electron and 63% of the atoms' spin on one Cu, it has 5 O at 1.84 to 2.17 Å. At a charge of +3, it has 4 O at 1.78 to 1.84 Å. At a charge of −1, it has 4 O at 2.01 to 2.36 Å, and one O atom has moved 0.8 Å away from it. At a charge of −3, it has 4 O at 2.00 to 2.31 Å, and 2 O atoms have moved 0.7 to 0.8 Å off their sites.", "The defect's own relaxation in HSE06 gained 0.05 eV at +3, 0.02 eV at +2, 0.01 eV at +1, 0.01 eV at 0, 0.02 eV at −1, 0.02 eV at −2 and 0.03 eV at −3.", "At a charge of +2 the defect can capture an electron from the conduction-band bottom, which frees 4.02 eV. The atoms then move, by 2.7 amu^½ Å in mass-weighted distance, and give 1.29 eV to phonons, so the emission peaks at 2.73 eV. Of that relaxation, 0.32 eV is the correction for the cell's size, mostly for the ions' polarisation beyond it. The motion and its forces are only those within the cell. By the forces that set off that motion, the phonons' mean energy is 68 meV, and so the Huang–Rhys factor is 19. That makes the band 0.70 eV wide at half its height in the cold, and 0.75 eV at 300 K. The two states' parabolas cross 1.4 eV up, which is the classical barrier to capture without light. Any error in HSE06's gap passes into these energies. Stiff modes rule the phonons' mean energy, so the Huang–Rhys factor is a lower bound. This isn't the light of a transition within Cu's own d or f shells, which wasn't calculated. This hybrid's light, as it's calculated here, wasn't checked against measurement.", "Where Cu has a partly filled d or f shell, its levels are less sure, since its starting structures and spins come from semilocal functionals, and a hybrid too can misplace such a shell.", "In the study in r²SCAN, the last hole at a charge of +3 is bound hardly more deeply, if at all, than one that traps itself in the perfect crystal, which gains 0.57 eV with its self-interaction avoided. So it may belong or pass to the host, and that charge may not be stable. HSE06 often makes so wide a gap too narrow, by a few tenths of an eV or, in the widest, by over 2 eV, so levels may lie further from one edge or both than is given, and one just inside the true gap may be missed."], "on DD-RSH-CAM": ["Our DFT code then relaxed the perfect cell and seven of the defect's structures in DD-RSH-CAM, on the same lattice. The perfect cell's atoms moved by up to 0.01 Å, which gained 0.03 eV, and the defect's structures were given the same moves beforehand. The valence-band top and the gap of 7.12 eV are DD-RSH-CAM's by our DFT code for the crystal's own cell, whose atoms were relaxed likewise, but on a k-mesh and with its symmetry kept. That widened the gap by 0.03 eV. DD-RSH-CAM's share of exact exchange falls from 100% at short range to 21% at long range, which is the inverse of the crystal's electronic permittivity, and is half way between at 0.3 Å. Where a band edge is made of d levels whose shell isn't full, DD-RSH-CAM's gap can be far too wide: by 1 to 3 eV in the monoxides from MnO to NiO (Liu et al., 2020, J. Phys.: Condens. Matter 32, 015502). In our tests it is 0.7 eV too wide in TiO₂, whose shell is empty, and in LiCoO₂, whose cobalt has no moment, it is 6.5 eV where HSE06 gives 4.2.", "The study in r²SCAN has these doubts. A charge more negative than −1 would be unusual for this defect, and isn't counted. Its last electrons may be trapped on the host's atoms beside it. Whether a charge more negative than −1 is stable isn't known, since that turns on an energy that this method can't give. The hybrid started only from its structures, so a level beside a charge of −3 isn't settled here either.", "At each structure's end our DFT code searched for a lower electronic state, with the net spin free. The atoms were held in that search, so it can miss a state that is lower only once they have moved. For the states that count it found none more than 0.03 eV lower.", "With r²SCAN, VASP also relaxed the states that are stable or nearly so in a larger supercell, of 192 atoms whose images lie 14.3 Å apart, and corrected them likewise. That changed their energies by +0.13 eV at +3, +0.05 eV at +2, 0.00 eV at +1, −0.01 eV at 0, −0.01 eV at −1, −0.02 eV at −2 and +0.15 eV at −3. DD-RSH-CAM wasn't run in that cell, and its energies at those charges are given the same changes. Any other charge takes the change of the nearest one that was repeated.", "As the Fermi level rises through the gap, the defect's charge seems to go from +3 to +2, then +1, then −1, then −3. (+3/+2) lies 0.20 eV above the valence-band top and 6.93 eV below the conduction-band bottom. (+2/+1) lies 3.45 eV above the valence-band top and 3.67 eV below the conduction-band bottom. (+1/−1) lies 5.57 eV above the valence-band top and 1.56 eV below the conduction-band bottom. It takes more than one electron at once (negative U), and there the charge 0 lies 0.27 eV higher. (−1/−3) isn't settled, and came out 6.27 eV above the valence-band top and 0.85 eV below the conduction-band bottom. It takes more than one electron at once (negative U), and there the charge −2 lies 0.20 eV higher.", "Counting from the valence-band top, the study from r²SCAN's energies, in HSE06's gap of 6.1 eV, has (+3/+2) at 0.66 eV; (+2/+1) at 1.99 eV; (+1/−1) at 4.61 eV; (−1/−3) at 5.48 eV. That puts (+3/+2) 5.42 eV, (+2/+1) 4.10 eV, (+1/−1) 1.47 eV and (−1/−3) 0.60 eV below HSE06's conduction-band bottom. Not all of that study's levels are settled.", "At a charge of +1, it has 5 O at 1.89 to 2.16 Å. At a charge of +2, with one unpaired electron and 76% of the atoms' spin on one Cu, it has 5 O at 1.85 to 2.16 Å. At a charge of +3, it has 4 O at 1.77 to 1.82 Å. At a charge of −1, it has 4 O at 2.01 to 2.33 Å, and one O atom has moved 0.8 Å away from it. At a charge of −3, it has 4 O at 2.00 to 2.30 Å, and 2 O atoms have moved 0.7 to 0.8 Å off their sites.", "The defect's own relaxation in DD-RSH-CAM gained 0.14 eV at +3, 0.05 eV at +2, 0.03 eV at +1, 0.01 eV at 0, 0.03 eV at −1, 0.03 eV at −2 and 0.04 eV at −3.", "At a charge of +2 the defect can capture an electron from the conduction-band bottom, which frees 3.67 eV. The atoms then move, by 2.9 amu^½ Å in mass-weighted distance, and give 1.36 eV to phonons, so the emission peaks at 2.31 eV. Of that relaxation, 0.33 eV is the correction for the cell's size, mostly for the ions' polarisation beyond it. The motion and its forces are only those within the cell. By the forces that set off that motion, the phonons' mean energy is 69 meV, and so the Huang–Rhys factor is 20. That makes the band 0.72 eV wide at half its height in the cold, and 0.77 eV at 300 K. The two states' parabolas cross 0.98 eV up, which is the classical barrier to capture without light. Any error in DD-RSH-CAM's gap passes into these energies. Stiff modes rule the phonons' mean energy, so the Huang–Rhys factor is a lower bound. This isn't the light of a transition within Cu's own d or f shells, which wasn't calculated. This hybrid's light, as it's calculated here, wasn't checked against measurement.", "Where Cu has a partly filled d or f shell, its levels are less sure, since its starting structures and spins come from semilocal functionals, and a hybrid too can misplace such a shell. That near the valence-band top, and at so high a charge, (+3/+2) may not lie in the gap at all, given the error of the correction for the cell's size.", "In the study in r²SCAN, the last hole at a charge of +3 is bound hardly more deeply, if at all, than one that traps itself in the perfect crystal, which gains 0.57 eV with its self-interaction avoided. So it may belong or pass to the host, and that charge may not be stable."]}, "run_times": ["HSE06 single point, with a search for lower states, in our DFT code (96 atoms): 877 s on 8 vCPUs (AMD EPYC).", "HSE06 relaxation, with a search for lower states, in our DFT code (96 atoms): 593 s on 8 vCPUs (AMD EPYC).", "HSE06 band edges of the host in our DFT code (12 atoms): 23 s on 16 vCPUs (AMD EPYC).", "HSE06 relaxation of the host's own cell in our DFT code (12 atoms): 108 s on 8 vCPUs (Intel Xeon).", "HSE06 band edges of the host in our DFT code (12 atoms): 85 s on 8 vCPUs (Intel Xeon).", "HSE06 relaxation, with a search for lower states, in our DFT code, 7 runs (97 atoms): 22 to 52 s each on one H200.", "DD-RSH-CAM single point, with a search for lower states, in our DFT code (96 atoms): 1,168 s on 8 vCPUs (AMD EPYC).", "DD-RSH-CAM relaxation, with a search for lower states, in our DFT code (96 atoms): 1,048 s on 8 vCPUs (AMD EPYC).", "DD-RSH-CAM band edges of the host in our DFT code (12 atoms): 36 s on 16 vCPUs (AMD EPYC).", "DD-RSH-CAM relaxation of the host's own cell in our DFT code (12 atoms): 129 s on 8 vCPUs (AMD EPYC).", "DD-RSH-CAM band edges of the host in our DFT code (12 atoms): 186 s on 8 vCPUs (Intel Xeon).", "DD-RSH-CAM relaxation, with a search for lower states, in our DFT code, 7 runs (97 atoms): 37 to 78 s each on one H200.", "HSE06 single point, with a search for lower states, in our DFT code (97 atoms): 11 s on one H200.", "DD-RSH-CAM single point, with a search for lower states, in our DFT code (97 atoms): 16 s on one H200.", "HSE06 single point of a reference in our DFT code (1 atoms): 38 s on 8 vCPUs (AMD EPYC).", "r²SCAN single point, with a search for lower states, in our DFT code, 6 runs (96 to 97 atoms): 93 to 279 s each on 8 vCPUs (AMD EPYC, Intel Xeon).", "r²SCAN single point of a reference in our DFT code (1 atoms): 4 s on 8 vCPUs (AMD EPYC).", "G₀W₀ of the host in our DFT code (12 atoms): 14 s on 16 vCPUs (AMD EPYC).", "G₀W₀ of a doped supercell in our DFT code, 4 runs (97 atoms): 140 to 167 s each on 16 vCPUs (AMD EPYC)."]}